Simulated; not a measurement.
{"formula": "W2Rh5Pt", "space_group": "Amm2", "property": "relaxed structure and formation energy", "method": {"name": "r²SCAN", "program": "dft", "known_error": "On alloys and other crystals with few anions or none in our tests, it missed measured formation enthalpies by 0.05 eV per atom and volumes by 1.5% on average. Its competing phases and elements may have used any of our builds. Put on one zero, their energies agreed within 0.13 meV per atom in nine of ten, but about one magnetic run in fifty ended in another state."}, "notes": ["A learned potential took the relaxation's first steps, and DFT finished it. No distortion of lower symmetry was looked for, except any that an order of spins or orbitals brings, so the crystal may be unstable against one.", "The values with spin–orbit coupling rest on a further run, with no atom moved. All the others leave it out.", "The hull is built from a list of measured and predicted phases of these elements, in the same method. Most of those were relaxed by a learned potential and then loosely by DFT, which in a few left the potential's cell as it was.", "In our tests the cohesive energies of 22 transition metals missed by 0.4 eV per atom on average, and a compound carries its elements' errors in proportion.", "The states at the Fermi level are averaged over about 0.1 eV.", "A label such as W1 counts that element's sites, in the structure's order.", "The formation energy is relative to bcc W, fcc Rh and fcc Pt.", "Our list of phases has no other structure of this formula, so none was compared."], "values": {"formation_energy_eV_per_atom": -0.279, "energy_above_hull_meV_per_atom": 6, "cohesive_energy_eV_per_atom": 6.38, "band_gap_eV": 0.0, "states_at_fermi_level_per_eV_per_atom": 0.78, "unenhanced_sommerfeld_coefficient_mJ_per_K2_per_mol_of_atoms": 1.84, "density_g_per_cm3": 15.71, "volume_Å3_per_atom": 14.24, "magnetic_order": "none", "formation_energy_with_spin_orbit_eV_per_atom": -0.272, "band_gap_with_spin_orbit_eV": 0.0, "states_at_fermi_level_with_spin_orbit_per_eV_per_atom": 0.79, "dimensions_of_bonding": 3, "is_polar": true, "nearest_neighbours_Å": {"W–Rh": 2.68, "Rh–Rh": 2.69, "W–Pt": 2.71}, "neighbours": {"W1": "10 Rh (6 at 2.69, 2 at 2.75 and 2 at 2.79 Å) and 2 Pt at 2.71 Å [anticuboctahedron]", "W2": "10 Rh (4 at 2.68, 2 at 2.70 and 4 at 2.74 Å) and 2 Pt at 2.75 Å [anticuboctahedron]", "Rh1": "8 Rh (4 at 2.69, 2 at 2.73 and 2 at 2.75 Å) and 4 W (2 at 2.70 and 2 at 2.75 Å) [anticuboctahedron]", "Rh2": "4 W (2 at 2.68, 1 at 2.69 and 1 at 2.79 Å), 6 Rh at 2.70 to 2.80 Å and 2 Pt at 2.71 Å [anticuboctahedron]", "Rh3": "4 W (2 at 2.69 and 2 at 2.74 Å), 6 Rh at 2.69 to 2.76 Å and 2 Pt at 2.72 and 2.76 Å [anticuboctahedron]", "Pt": "4 W (2 at 2.71 and 2 at 2.75 Å) and 8 Rh (4 at 2.71, 2 at 2.72 and 2 at 2.76 Å) [anticuboctahedron]"}, "shortest_distances_of_other_pairs_Å": {"W–W": 3.8}, "lowest_mixture_of_other_formulas": [{"formula": "WRh3", "space_group": "P6_3/mmc", "share_of_atoms": 0.75, "formation_energy_eV_per_atom": -0.28, "structure_is_from": "the Materials Project"}, {"formula": "WRhPt2", "space_group": "Pmmn", "share_of_atoms": 0.25, "formation_energy_eV_per_atom": -0.3, "structure_is_from": "Alexandria"}], "energy_above_that_mixture_meV_per_atom": 6}, "structure": {"cell": {"a": 4.365, "b": 5.506, "c": 9.479}, "sites": [["W", "2a", 0, 0, 0], ["W", "2b", 0.5, 0, 0.3277], ["Rh", "2a", 0, 0, 0.4955], ["Rh", "4d", 0, 0.246, 0.2454], ["Rh", "4e", 0.5, 0.2494, 0.5779], ["Pt", "2b", 0.5, 0, 0.83]], "relaxed_in": "r²SCAN", "before_relaxation": {"source": "a calculated one from the Open Quantum Materials Database", "space_group": "Amm2", "cell": {"a": 4.392, "b": 5.537, "c": 9.548}, "sites": [["W", "2a", 0, 0, 0], ["W", "2b", 0.5, 0, 0.3292], ["Rh", "2a", 0, 0, 0.4967], ["Rh", "4d", 0, 0.2458, 0.2462], ["Rh", "4e", 0.5, 0.2495, 0.5786], ["Pt", "2b", 0.5, 0, 0.8305]]}}, "notes_on_the_results": {"notes": ["The relaxed crystal is itself among the listed phases, one from OQMD.", "No lower state came from starting with parallel or opposed spins."]}, "run_times": {"relaxation_and_ground_state": ["The learned potential PET-MAD, first guess at the structure, which DFT may not use (8 atoms): 13 s on 4 vCPUs (AMD EPYC).", "r²SCAN single point, 11 runs (8 atoms): from 12 s (288 k-points, light settings) to 43 s (288 k-points, spin-polarised, light settings) on 4 vCPUs (AMD EPYC), summing to 5.0 min.", "r²SCAN relaxation (8 atoms, 336 k-points, 5 steps): 11 s on 16 vCPUs (AMD EPYC).", "r²SCAN single point with band energies (8 atoms, 441 k-points, bands at 317 k-points): 13 s on 16 vCPUs (AMD EPYC).", "r²SCAN single point with density of states (8 atoms, 189 k-points, 1,512-point k-mesh for the density of states): 28 s on 4 vCPUs (AMD EPYC).", "r²SCAN+SOC single point with density of states (8 atoms, 189 k-points, 1,512-point k-mesh for the density of states): 34 s on 16 vCPUs (AMD EPYC).", "Together these used 38 vCPU-minutes."]}}